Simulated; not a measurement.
{"formula": "RbTlGa2Cl8", "space_group": "R-3", "property": "relaxed structure and formation energy", "method": {"name": "r²SCAN+rVV10", "program": "our DFT code"}, "notes": ["A learned potential took the relaxation's first steps, and DFT finished it. No distortion of lower symmetry was looked for, except any that an order of spins or orbitals brings, so the crystal may be unstable against one.", "The values with spin–orbit coupling rest on a further run, with no atom moved. All the others leave it out. In our tests on six compounds, our DFT code and VASP differed by 0.01 eV per atom on average in the coupling's effect on the formation energy.", "The hull is built from a list of measured and predicted phases of these elements, in the same method. Most of those were relaxed by a learned potential and then loosely by DFT, which in a few left the potential's cell as it was.", "Without spin–orbit coupling, which lowers free atoms of Tl, Pb, Bi and Po, the cohesive energy is too high.", "A label such as Cl1 counts that element's sites, in the structure's order.", "The formation energy is relative to bcc Rb, hcp Tl, α-Ga and Cl₂ molecules.", "Our list of phases has no other structure of this formula, so none was compared.", "Without spin–orbit coupling, the gap in r²SCAN+rVV10 of a halide of Tl or Pb is typically about 10% too narrow."], "values": {"formation_energy_eV_per_atom": -1.6, "energy_above_hull_meV_per_atom": 5, "cohesive_energy_eV_per_atom": 3.25, "band_gap_eV": 5.08, "gap_is_direct": false, "least_direct_gap_eV": 5.31, "density_g_per_cm3": 3.39, "volume_Å3_per_atom": 29.07, "magnetic_order": "none", "formation_energy_with_spin_orbit_eV_per_atom": -1.584, "band_gap_with_spin_orbit_eV": 4.99, "least_direct_gap_with_spin_orbit_eV": 5.11, "dimensions_of_bonding": 3, "is_polar": false, "nearest_neighbours_Å": {"Ga–Cl": 2.17, "Tl–Cl": 3.3, "Rb–Cl": 3.38}, "neighbours": {"Rb": "8 Cl (6 at 3.38 and 2 at 4.07 Å) [6 more Cl at 4.27 Å]", "Tl": "12 Cl (6 at 3.30 and 6 at 3.93 Å)", "Ga": "4 Cl (1 at 2.17 and 3 at 2.18 Å) [GaCl₄ tetrahedron]", "Cl1": "1 Ga at 2.17 Å, 3 Tl at 3.93 Å and 1 Rb at 4.07 Å", "Cl2": "1 Ga at 2.18 Å, 1 Tl at 3.30 Å and 1 Rb at 3.38 Å"}, "lowest_mixture_of_other_formulas": [{"formula": "RbGaCl4", "space_group": "Pnma", "share_of_atoms": 0.5, "formation_energy_eV_per_atom": -1.806, "structure_is_from": "the Materials Project"}, {"formula": "TlGaCl4", "space_group": "Pnma", "share_of_atoms": 0.5, "formation_energy_eV_per_atom": -1.405, "structure_is_from": "the Materials Project"}], "energy_above_that_mixture_meV_per_atom": 5}, "structure": {"cell": {"a": 6.78, "c": 26.29}, "sites": [["Rb", "3a", 0, 0, 0], ["Tl", "3b", 0, 0, 0.5], ["Ga", "6c", 0, 0, 0.2374], ["Cl", "6c", 0, 0, 0.1548], ["Cl", "18f", -0.0043, 0.4242, 0.9332]], "relaxed_in": "r²SCAN+rVV10", "before_relaxation": {"source": "a calculated one from the Alexandria database", "space_group": "R-3", "cell": {"a": 7.033, "c": 27.536}, "sites": [["Rb", "3a", 0, 0, 0], ["Tl", "3b", 0, 0, 0.5], ["Ga", "6c", 0, 0, 0.2378], ["Cl", "6c", 0, 0, 0.1584], ["Cl", "18f", 0.004, 0.4253, 0.9319]]}}, "notes_on_the_results": {"notes": ["Through its 12 Cl, Tl shares edges with 6 Tl and 6 Ga. Through its 4 Cl, Ga shares edges with 3 Tl. That count leaves out Rb.", "No moments survive from a start with parallel spins.", "The band gap is indirect, from a point near k = (0.57, −0.38, 0.92) to Γ. The least direct gap lies at Γ. Here k is in the reciprocal axes of the conventional cell."], "on_the_method": {"known_error": "On compounds with a large volume per atom in our tests, it missed measured formation enthalpies by 0.06 eV per atom and volumes by 1.7% on average. Its competing phases and elements may have used any of our builds. Put on one zero, their energies agreed within 0.13 meV per atom in nine of ten, but about one magnetic run in fifty ended in another state."}}, "run_times": {"relaxation_and_ground_state": ["The learned potential PET-MAD, first guess at the structure, which DFT may not use (12 atoms): 15 s on 4 vCPUs (AMD EPYC).", "Our DFT code, r²SCAN+rVV10 single point, 2 runs (12 atoms): 7 s (25 k-points) and 20 s (32 k-points, spin-polarised) on 4 vCPUs (Intel Xeon).", "Our DFT code, r²SCAN+rVV10 relaxation, 2 runs (12 atoms): 8 s (196 k-points, 2 steps) and 9 s (32 k-points, 7 steps) on 16 vCPUs (AMD EPYC).", "Our DFT code, r²SCAN+rVV10 single point with band energies (12 atoms, 32 k-points, bands at 51 k-points): 11 s on 16 vCPUs (Intel Xeon).", "Our DFT code, r²SCAN+rVV10 single point with band energies (12 atoms, 32 k-points, bands at 26 k-points): 21 s on 4 vCPUs (Intel Xeon).", "Our DFT code, r²SCAN+rVV10+SOC single point with band energies (12 atoms, 25 k-points, bands at 10 k-points): 7 s on 16 vCPUs (Intel Xeon).", "Together these used 14 vCPU-minutes."]}}